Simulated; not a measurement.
{"formula": "EuNb2O6", "space_group": "Pnma", "property": "relaxed structure and formation energy", "method": {"name": "r²SCAN", "program": "dft", "known_error": "On oxides and halides in our tests, it missed measured formation enthalpies by 0.07 eV per atom and volumes by 1% on average. Its competing phases and elements may have used any of our builds. Put on one zero, their energies agreed within 0.13 meV per atom in nine of ten, but about one magnetic run in fifty ended in another state."}, "notes": ["The hull is built from a list of measured and predicted phases of these elements, in the same method. Most of those were relaxed by a learned potential and then loosely by DFT, which in a few left the potential's cell as it was.", "In our tests the cohesive energies of 22 transition metals missed by 0.4 eV per atom on average, and a compound carries its elements' errors in proportion.", "A label such as O1 counts that element's sites, in the structure's order.", "The formation energy is relative to distorted bcc Eu (antiferromagnetic in r²SCAN), bcc Nb and O₂ molecules.", "r²SCAN can make the volume of a compound of divalent Eu 5% too small.", "r²SCAN can choose the wrong magnetic order, or give one to a crystal that really has none."], "values": {"formation_energy_eV_per_atom": -3.135, "energy_above_hull_meV_per_atom": 0, "cohesive_energy_eV_per_atom": 6.7, "band_gap_eV": 0.06, "gap_is_direct": false, "least_direct_gap_eV": 0.1, "density_g_per_cm3": 6.2, "volume_Å3_per_atom": 12.9, "magnetic_order": "antiferromagnetic", "kind_of_order_is_decided_in_this_method": true, "net_moment_μB_per_formula_unit": 0.0, "dimensions_of_bonding": 3, "is_polar": false, "nearest_neighbours_Å": {"Nb–O": 1.9, "Eu–O": 2.49}, "neighbours": {"Eu": "8 O at 2.49 to 2.57 Å [1 more O at 3.40 Å]", "Nb": "6 O at 1.90 to 2.17 Å [NbO₆ octahedron, uneven bonds, angles 78 to 102°]", "O1": "2 Nb at 1.99 Å (156° apart) and 1 Eu at 2.54 Å", "O2": "2 Nb at 1.97 Å (142° apart) and 1 Eu at 2.53 Å", "O3": "2 Nb at 1.95 and 2.17 Å (102° apart) and 2 Eu at 2.49 and 2.55 Å", "O4": "2 Nb at 1.90 and 2.04 Å (134° apart) and 1 Eu at 2.57 Å"}, "shortest_distances_of_other_pairs_Å": {"Nb–Nb": 3.2, "Eu–Nb": 3.5, "Eu–Eu": 3.96}, "lowest_mixture_of_other_formulas": [{"formula": "Eu2Nb2O7", "space_group": "Cmc2_1", "share_of_atoms": 0.611, "formation_energy_eV_per_atom": -3.191, "structure_is_by_analogy": true}, {"formula": "Nb2O5", "space_group": "C2/c", "share_of_atoms": 0.389, "formation_energy_eV_per_atom": -2.889, "structure_is_from": "the Materials Project"}], "energy_above_that_mixture_meV_per_atom": -61}, "structure": {"cell": {"a": 11.141, "b": 7.622, "c": 5.469}, "sites": [["Eu", "4c", 0.0426, 0.25, 0.0434], ["Nb", "8d", 0.1427, 0.5053, 0.5341], ["O", "4c", 0.1458, 0.25, 0.4574], ["O", "4c", 0.3747, 0.25, 0.1462], ["O", "8d", 0.0252, 0.5387, 0.2748], ["O", "8d", 0.2103, 0.0539, 0.8712]], "relaxed_in": "r²SCAN", "before_relaxation": {"source": "a calculated one from the Materials Project", "space_group": "P2_1/c", "cell": {"a": 7.811, "b": 5.579, "c": 11.304, "beta": 90.25}, "sites": [["Eu", "4e", 0.2504, 0.041, 0.0411], ["Nb", "4e", 0.0095, 0.5284, 0.1436], ["Nb", "4e", 0.4796, 0.0375, 0.3574], ["O", "4e", 0.0369, 0.7264, 0.9742], ["O", "4e", 0.0542, 0.6288, 0.7102], ["O", "4e", 0.247, 0.1484, 0.3737], ["O", "4e", 0.2524, 0.0416, 0.6463], ["O", "4e", 0.4475, 0.629, 0.7091], ["O", "4e", 0.4623, 0.726, 0.9739]]}}, "notes_on_the_results": {"notes": ["DFT reaches this structure both by itself and after a learned potential has taken the relaxation's first steps. No distortion of lower symmetry was looked for, except any that an order of spins or orbitals brings, so the crystal may be unstable against one.", "The crystal's relaxation began in space group P2_1/c with 36 atoms in the primitive cell, and ended within 0.03 Å of the higher symmetry of space group Pnma.", "Through its 8 O, Eu shares edges with 2 Eu and 6 Nb, and corners with 4 Nb. Through its 6 O, Nb shares edges with 3 Eu and 1 Nb, and corners with 2 Eu and 4 Nb (Nb–O–Nb 134 to 156°).", "Learned potentials relaxed some other structures of this formula and put them higher, and DFT didn't calculate them, so one may still be lower. The nearest are in space groups Pbcn and Pbam, and are estimated to lie about 30 and 75 meV per atom higher.", "The relaxed crystal is itself among the listed phases, one from the Materials Project, and the Materials Project or the COD lists a sample in that entry's space group, which needn't be the relaxed crystal's.", "The band gap is indirect, from a point near k = (0, 0.37, 0) to Γ. The least direct gap lies at a point near k = (0, 0, 0.28). r²SCAN puts europium's filled 4f states too high, so the real gap may be much wider than r²SCAN's. Here k is in the reciprocal axes of the conventional cell."]}, "run_times": {"relaxation_and_ground_state": ["The learned potential PET-OMat, first guess at the structure, which DFT may not use (36 atoms): 11 s on 4 vCPUs (AMD EPYC).", "r²SCAN single point, 18 runs (spin-polarised): from 13 s (36 atoms, 16 k-points) to 73 s (72 atoms, 36 k-points, light settings) on 16 vCPUs (AMD EPYC), summing to 11 min.", "r²SCAN relaxation, 5 runs (36 atoms, spin-polarised): from 36 s (32 k-points, 7 steps) to 3.1 min (105 k-points, 8 steps) on 16 vCPUs (AMD EPYC), summing to 8.8 min.", "r²SCAN single point with band energies, 4 runs (36 atoms, 200 k-points, spin-polarised): from 2.4 min (bands at 15 k-points) to 3.6 min (bands at 158 k-points) on 16 vCPUs (AMD EPYC), summing to 11 min.", "Together these used 8.4 vCPU-hours."]}}